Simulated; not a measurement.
{"formula": "CaNi2O4", "space_group": "C2/m", "property": "electric field gradients and quadrupole couplings", "method": {"name": "r²SCAN+U (U = 2.4 eV on Ni)", "program": "our DFT code", "known_error": "In our tests on 74 crystals, none a known magnet or with a U, 83 quadrupole couplings lay typically 10% from the measured ones, but small ones can be far off, and in four salts with nearly degenerate d orbitals Fe's Mössbauer splittings were mostly 1.6 to 3 times too large."}, "notes": ["The gradients are for atoms at rest. Vzz is the tensor's principal value of largest size. A coupling is the size of eQVzz/h, for the isotope's tabulated quadrupole moment Q (Stone, IAEA, INDC(NDS)-0833, 2021). A site's number counts its element's sites in the structure's order.", "The gradients are those of the magnetic state, whose order, uneven filling of the orbitals or slight distortion can give a site a gradient or an asymmetry that the structure's symmetry forbids. Where it makes a site's atoms differ, the largest is given. An NQR line leaves out the hyperfine field of that order, which would split it.", "The remaining notes are on the crystal's structure and ground state.", "In our tests on oxides, the gap in r²SCAN with a U missed measured ones by 0.5 eV on average, and was about as often too wide as too narrow.", "r²SCAN+U can choose the wrong magnetic order, or give one to a crystal that really has none."], "caution": "Some of these results are doubtful; see the notes after them.", "structure": {"cell": {"a": 10.256, "b": 6.291, "c": 6.159, "beta": 127.67}, "sites": [["Ca", "4i", 0.3934, 0, 0.6548], ["Ni", "2a", 0, 0, 0], ["Ni", "2c", 0, 0, 0.5], ["Ni", "4e", 0.25, 0.25, 0], ["O", "4i", 0.2259, 0, 0.2151], ["O", "4i", 0.2762, 0, 0.8536], ["O", "8j", 0.0206, 0.1958, 0.7504]], "relaxed_in": "r²SCAN+U (U = 2.4 eV on Ni)", "starting_structure": "a calculated one from the Materials Project"}, "values": {"sites": {"Ca": {"Vzz_1e21_V_per_m2": 2.27, "asymmetry": 0.3, "isotope": "43Ca", "quadrupole_coupling_size_MHz": 2.24, "highest_NQR_line_MHz": 0.476}, "Ni1": {"Vzz_1e21_V_per_m2": 3.15, "asymmetry": 0.35, "isotope": "61Ni", "quadrupole_coupling_size_MHz": 12.3, "highest_NQR_line_MHz": 6.29}, "Ni2": {"Vzz_1e21_V_per_m2": 3.5, "asymmetry": 0.12, "isotope": "61Ni", "quadrupole_coupling_size_MHz": 13.7, "highest_NQR_line_MHz": 6.87}, "Ni3": {"Vzz_1e21_V_per_m2": -4.59, "asymmetry": 0.35, "isotope": "61Ni", "quadrupole_coupling_size_MHz": 18.0, "highest_NQR_line_MHz": 9.17}, "O1": {"Vzz_1e21_V_per_m2": 7.89, "asymmetry": 0.83, "Vzz_axis": "towards a neighbouring Ni", "isotope": "17O", "quadrupole_coupling_size_MHz": 4.88, "highest_NQR_line_MHz": 1.33}, "O2": {"Vzz_1e21_V_per_m2": 7.09, "asymmetry": 0.68, "Vzz_axis": "along b", "isotope": "17O", "quadrupole_coupling_size_MHz": 4.39, "highest_NQR_line_MHz": 1.22}, "O3": {"Vzz_1e21_V_per_m2": -8.32, "asymmetry": 0.41, "Vzz_axis": "at 70° to its shortest bond (to Ni)", "isotope": "17O", "quadrupole_coupling_size_MHz": 5.15, "highest_NQR_line_MHz": 1.5}}}, "ground_state": {"method": "r²SCAN+U", "program": "our DFT code", "energy_above_hull_meV_per_atom": 98, "magnetic_order": "ferromagnetic"}, "notes_on_the_results": {"notes": ["By Löwdin's projections, O1's p orbital along the axis of Vzz holds 1.55 electrons, and the two across it 1.75 each on average; O2's p orbital along the axis of Vzz holds 1.58 electrons, and the two across it 1.72 each on average; O3's p orbital along the axis of Vzz holds 1.77 electrons, and the two across it 1.62 each on average. These counts move charge from anions to cations, so they compare only between sites with like neighbours, and to about 0.03 electron. In our tests an imbalance of under 0.2 electron followed the gradient poorly.", "The gradient at Ni1, Ni2 and Ni3 is less sure than the known error says. In our repeats of gradients over 0.3 × 10²¹ V/m² that passed our other checks, our DFT code's and VASP's sizes differed by over a quarter at 17 of 48 sites of Ni and 12 of 44 of Ir, against 4% of all others.", "Where the asymmetry is near 1, Vzz's sign and axis say little.", "The remaining notes are on the crystal's structure and ground state.", "Another structure of this formula, one from the Materials Project in space group Pnma, lies 88 meV per atom below the crystal.", "The electrons with a U may settle in several states, and this is the lowest that a search found in this cell."]}, "run_times": {"this_property": ["Our DFT code, r²SCAN+U single point with electric field gradients (14 atoms, 240 k-points, spin-polarised): 33 s on 16 vCPUs (Intel Xeon).", "Our DFT code, r²SCAN+U single point (14 atoms, 240 k-points, spin-polarised): 27 s on 16 vCPUs (AMD EPYC).", "Together these used 16 vCPU-minutes."]}}